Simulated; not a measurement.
{"formula": "MnRuAs2", "space_group": "Pmn2_1", "property": "Mössbauer parameters", "of": {"nucleus": "99Ru"}, "method": {"name": "r²SCAN", "program": "dft", "known_error": "In our tests its isomer shifts missed 11 measured ones by 0.06 mm/s on average, of a range of 1.9."}, "notes": ["The parameters are for atoms at rest. Velocities are for the γ ray of 89.4 keV. The coupling is eQVzz, for the excited level's tabulated quadrupole moment Q of +231 mb (Stone, IAEA, INDC(NDS)-0833, 2021).", "The hyperfine field rests on the calculated magnetic order, leaves out its orbital and dipolar parts, which can be as large, and isn't given as a value. In our tests on two oxides, with parallel spins, it was 0.9 and 2.9 times the measured one.", "The isomer shift is against Ru metal, from the density at the nucleus by a straight line that is fitted to the measured shifts of 11 sites. Four of those are complex ions, which we calculated in salts of our own choice. We haven't compared this nucleus's calculated couplings with measured ones.", "The gradients are those of the magnetic state, whose order, uneven filling of the orbitals or slight distortion can give a site a gradient or an asymmetry that the structure's symmetry forbids.", "The remaining notes are on the crystal's structure and ground state.", "r²SCAN can give a metal moments that are too large, or that the real one lacks, and can choose the wrong order."], "values": {"sites": {"Ru": {"isomer_shift_mm_per_s": -0.52, "quadrupole_coupling_mm_per_s": 0.15, "Vzz_1e21_V_per_m2": 1.88, "asymmetry": 0.61, "Vzz_axis": "at 27° to its shortest bond (to As)", "contact_hyperfine_field_T": null}}}, "structure": {"cell": {"a": 3.698, "b": 5.541, "c": 6.134}, "sites": [["Mn", "2a", 0, 0.238, 0], ["Ru", "2a", 0, 0.7515, 0.1024], ["As", "2a", 0, 0.0651, 0.3881], ["As", "2a", 0, 0.544, 0.7154]], "relaxed_in": "r²SCAN", "starting_structure": "a calculated one, made by putting other elements into a structure from the Materials Project or the Crystallography Open Database and relaxing it with the learned potential PET-OMat"}, "ground_state": {"method": "r²SCAN", "program": "dft", "energy_above_hull_meV_per_atom": 54, "magnetic_order": "ferromagnetic"}, "notes_on_the_results": {"notes": ["At Ru the calculation gives a contact hyperfine field of −11.7 T, counted as positive along the crystal's net spin moment.", "By Löwdin's projections, Ru's d orbitals hold 7.48 electrons, and dxy + dx²−y² − (dxz + dyz)/2 − dz² is +0.12, with z along the axis of Vzz. These counts move charge from anions to cations, so they compare only between sites with like neighbours, and to about 0.03 electron. A positive imbalance makes Vzz more positive, but uneven p orbitals, which aren't counted, often outweigh it."]}, "run_times": {"this_property": ["r²SCAN single point with electric field gradients, 2 runs (8 atoms, spin-polarised): 73 s (1,584 k-points) and 2.7 min (3,168 k-points) on 16 vCPUs (AMD EPYC).", "r²SCAN single point (8 atoms, 700 k-points, spin-polarised): 71 s on 16 vCPUs (AMD EPYC).", "Together these used 82 vCPU-minutes."]}}